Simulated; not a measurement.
{"formula": "Sr2FeGa3", "space_group": "P6_3/mmc", "property": "magnetocrystalline anisotropy and orbital moments", "method": {"name": "r²SCAN with spin–orbit coupling, in the projected form, by second variation, summed by tetrahedra", "program": "dft", "known_error": "On 20 ferromagnetic metals in our tests, given their measured structures and orders, it had the measured easy direction for 16 and the anisotropy constant within a factor of two for 10, but another order can reverse its sign. r²SCAN has no unique form for spins that can tilt. On 60 random magnets with small cells, in the DFT code but with smearing, older PAW data and coarser k-meshes, the spin–orbit part in its multicollinear form, which we trust less, differed from the projected form's by a median of 21%, and had the other sign for 6. In the projected form, second variation came within 10% of self-consistent runs for 56 of the 58 of those that had both."}, "notes": ["These values belong to the calculated collinear order, which may well not be the real one, and another order would have others.", "In the calculated order, spins are opposed in all of the Fe–Fe pairs at 4.21 Å and in none at 6.09 Å. The real crystal's pattern can be another.", "The anisotropy is for 0 K, and includes the dipolar energy. We haven't tested the orbital moments against measurements.", "The remaining notes are on the crystal's structure and ground state.", "r²SCAN puts the magnetic metals Cr, Fe and Co too low in energy beside many of their compounds, so one that has been made can seem unstable, most of all where that element is among its competing phases.", "r²SCAN can give a metal moments that are too large, or that the real one lacks, and can choose the wrong order."], "caution": "The crystal's structure or ground state is in some doubt; see the notes after the results.", "values": {"anisotropy_constant_MJ_per_m3": -0.33, "anisotropy_energy_meV_per_magnetic_atom": -0.28, "easy_plane_at_right_angles_to": "c", "direction_is_clear_of_the_k_point_error": true, "orbital_moments_μB": {"spins along c": {"Fe": 0.056}, "spins along a": {"Fe": 0.071}}}, "structure": {"cell": {"a": 6.092, "c": 8.421}, "sites": [["Sr", "4f", "1/3", "2/3", 0.0479], ["Fe", "2a", 0, 0, 0], ["Ga", "6h", 0.8549, 0.7098, 0.25]], "relaxed_in": "r²SCAN", "starting_structure": "a guess, made by putting other elements into a known structure and scaling its cell"}, "ground_state": {"method": "r²SCAN", "program": "dft", "energy_above_hull_meV_per_atom": 192, "magnetic_order": "antiferromagnetic", "kind_of_order_is_decided_in_this_method": false}, "notes_on_the_results": {"notes": ["Spin–orbit coupling is added to the collinear state by second variation. In r²SCAN the spin moments within atomic spheres are Fe ±2.77 μB.", "The spins lie in the plane at right angles to c. Along c they cost 0.282 meV per magnetic atom more, so K = −0.334 MJ/m³, to within about 0.012 from the k-points and how they are summed.", "In meV per magnetic atom, the energy along a less that along c is made of −0.247 from spin–orbit coupling in second variation with smearing, −0.012 from removing the smearing and −0.023 from the dipolar fields between the atoms (without a sample's shape). Half the change in each element's spin–orbit energy is Sr −0.021, Fe −0.161, Ga −0.064. That splits what two elements cause together equally between them, and would add up to the first part if second order were exact.", "Orbital moments are means over a site's atoms, projected on orthogonalised (Löwdin) atomic orbitals, in second variation, and positive where parallel to the atom's spin.", "The dipolar part is summed over the spin density of the run without spin–orbit coupling. It leaves out each atom's field on itself, taking an atom to be all the points that lie nearest to it. With touching spheres as the atoms, it would be −0.027 meV per magnetic atom, in place of −0.023.", "In its projected form, r²SCAN sees the spin density only along the direction that is being tested, so a tilt of the spins away from that direction has no exchange field.", "The finest k-mesh has 1,440 points. The directions' energies are summed on it by tetrahedra, which have no smearing but converge more slowly with the k-mesh. The density, the spin and orbital moments and the elements' shares have a Gaussian smearing of 0.1 eV. The PAW data and the cutoff, of 561 eV, are the defaults of the DFT code.", "The remaining notes are on the crystal's structure and ground state.", "The magnetic order is undecided, since the lowest states are too close to rank with confidence."]}, "run_times": {"this_property": ["r²SCAN single point (12 atoms, 180 k-points, spin-polarised): 72 s on 4 vCPUs (Intel Xeon).", "NumPy and SciPy, dipolar sum over the spin density: 23 s on 4 vCPUs (Intel Xeon).", "r²SCAN single point with force-theorem magnetic anisotropy, continued from the converged state (12 atoms, 180 k-points, 1,440-point k-mesh for the non-self-consistent bands, spin-polarised): 11 min on 4 vCPUs (Intel Xeon).", "Together these used 49 vCPU-minutes."]}}